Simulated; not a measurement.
{"material": "amorphous Al₀.₆Ta₀.₄O₁.₉ on monolayer WSe₂", "family": "amorphous insulators on monolayer channels", "design": {"channel": "WSe2", "host": "Al", "guest": "Ta", "share": 0.4, "nitrogen": 0}, "what": "one cell of amorphous Al₀.₆Ta₀.₄O₁.₉", "formula": "Al23Ta15O72", "method": "Quenched from the melt with the learned potential PET-MAD, which also gave the vibrations, and relaxed with its cell in r²SCAN (our DFT code). The gap with vibrations is from one snapshot, so its difference from the gap at rest is noisy. A gap is at Γ. It passes over one filled level for every 20 anions, and up to as many empty ones that are spread over fewer than ten atoms. The optical permittivity is from r²SCAN in VASP.", "check_against_measurements": {"summary": "This method failed its check, against 20 barriers for holes by photoemission on MoS₂ and WS₂ of one or more layers. A change of insulator was 1.31 eV off (root mean square), where 0.5 was allowed and predicting no change gives 1.28. The values were 1.0 eV off, and the worst, one each of TiO₂ and ZnO, 2.5 eV. Three changes of channel on silica were 0.95 eV off, against 0.57. Six conduction edges by internal photoemission were from 0.4 eV too low to 1.4 eV too high. These figures are from before hydrogen was tethered to the anions in the melt. The channel's gap, which the barrier for electrons subtracts, is unchecked, as are the density, the permittivity and the bonds.", "properties": {}}, "caveats": ["By our own rule, a cell is partly crystallised if its cations' strongest Bragg peak is over half a perfect crystal's. Glassy ones have 0.15 to 0.4 of it, and some lie between.", "The hybrid's gaps of these glasses can miss those of real films by about 2 eV either way. Silica's is 9.9 eV against a measured 8.9 (Afanas'ev and Stesmans, 2000)."], "quench_ps": 13.8, "partly_crystallised": false, "density_g_cm3": 4.883, "optical_permittivity_zz": 3.07, "gap_ev": {"r2scan": 4.329, "hse06": 5.436, "dielectric_dependent_pbe0": 6.938, "dielectric_dependent_pbe0_with_vibrations": 6.583}, "cations": {"Al": {"anions_around": 4.087, "median_bond_angstrom": 1.789}, "Ta": {"anions_around": 5.867, "median_bond_angstrom": 1.982}}, "largest_force_left_ev_angstrom": 0.056, "structure_from_learned_potential": {"lattice_angstrom": [[11.547, 0.0, 0.0], [0.0, 11.547, 0.0], [0.0, 0.0, 11.547]], "sites_fractional": [["Ta", 0.7259, 0.5032, 0.0556], ["O", 0.561, 0.696, 0.3095], ["O", 0.7554, 0.2299, 0.3228], ["Ta", 0.8541, 0.0346, 0.1232], ["Al", 0.8661, 0.9288, 0.8517], ["Ta", 0.8812, 0.2868, 0.2244], ["O", 0.888, 0.4052, 0.7074], ["Al", 0.1998, 0.5325, 0.2273], ["Al", 0.3698, 0.157, 0.4742], ["O", 0.946, 0.0556, 0.9267], ["Al", 0.4387, 0.2903, 0.888], ["O", 0.3643, 0.6011, 0.4298], ["O", 0.8477, 0.9959, 0.7115], ["Al", 0.0968, 0.7412, 0.9015], ["Al", 0.3753, 0.7002, 0.8544], ["Al", 0.8651, 0.7533, 0.1484], ["O", 0.626, 0.8645, 0.6613], ["O", 0.0349, 0.2364, 0.1692], ["Al", 0.4712, 0.8673, 0.6883], ["O", 0.0267, 0.9783, 0.5618], ["O", 0.5722, 0.5592, 0.5486], ["O", 0.4117, 0.9842, 0.761], ["O", 0.8266, 0.4217, 0.1549], ["Ta", 0.4045, 0.4919, 0.0367], ["O", 0.5986, 0.2822, 0.1782], ["O", 0.257, 0.4632, 0.9525], ["Al", 0.6415, 0.7498, 0.7696], ["O", 0.1003, 0.4805, 0.1247], ["O", 0.4426, 0.4068, 0.3858], ["O", 0.5582, 0.1965, 0.9242], ["O", 0.5998, 0.8132, 0.0826], ["O", 0.8258, 0.1873, 0.0852], ["O", 0.3301, 0.2327, 0.8066], ["O", 0.7153, 0.9902, 0.1833], ["Ta", 0.0947, 0.4621, 0.9647], ["Ta", 0.5258, 0.5587, 0.3985], ["O", 0.7928, 0.6465, 0.0683], ["O", 0.0052, 0.8576, 0.861], ["O", 0.6413, 0.4599, 0.3309], ["O", 0.5692, 0.512, 0.083], ["Al", 0.8168, 0.1183, 0.4129], ["O", 0.7415, 0.0162, 0.4876], ["O", 0.1835, 0.4691, 0.3609], ["O", 0.3108, 0.9003, 0.1955], ["Ta", 0.1056, 0.107, 0.236], ["Ta", 0.6254, 0.8311, 0.2414], ["O", 0.047, 0.0002, 0.1087], ["O", 0.1868, 0.034, 0.8623], ["O", 0.5249, 0.9355, 0.3157], ["O", 0.0068, 0.7583, 0.1836], ["Al", 0.2943, 0.7012, 0.5251], ["O", 0.0095, 0.1983, 0.7355], ["O", 0.3922, 0.6471, 0.992], ["Al", 0.0344, 0.2664, 0.4624], ["O", 0.6446, 0.1067, 0.7046], ["O", 0.3165, 0.0247, 0.4132], ["Ta", 0.1614, 0.9657, 0.4749], ["O", 0.1939, 0.8111, 0.4892], ["O", 0.7927, 0.2296, 0.8434], ["O", 0.1019, 0.3562, 0.5629], ["O", 0.4625, 0.1737, 0.346], ["O", 0.382, 0.5862, 0.7525], ["O", 0.3407, 0.4963, 0.1798], ["Al", 0.2273, 0.5623, 0.7364], ["O", 0.7523, 0.8071, 0.8554], ["O", 0.1162, 0.9391, 0.3095], ["O", 0.7451, 0.4499, 0.91], ["O", 0.4104, 0.3107, 0.0367], ["O", 0.8465, 0.8725, 0.0475], ["Al", 0.0816, 0.9685, 0.9523], ["Al", 0.0303, 0.3626, 0.6971], ["Al", 0.7131, 0.9879, 0.6293], ["Ta", 0.2806, 0.4327, 0.4834], ["O", 0.4378, 0.1591, 0.6082], ["O", 0.9142, 0.1792, 0.5192], ["Al", 0.7657, 0.3698, 0.7797], ["Ta", 0.5167, 0.4911, 0.7058], ["O", 0.0324, 0.6103, 0.9363], ["Al", 0.5747, 0.2204, 0.6255], ["O", 0.2791, 0.2751, 0.4641], ["Al", 0.9541, 0.0877, 0.6381], ["O", 0.9593, 0.3392, 0.3531], ["O", 0.9079, 0.0818, 0.2785], ["O", 0.7236, 0.0083, 0.928], ["Al", 0.6764, 0.1319, 0.8539], ["O", 0.1245, 0.4573, 0.7774], ["O", 0.629, 0.6027, 0.7561], ["Al", 0.9408, 0.2034, 0.8764], ["O", 0.1054, 0.1427, 0.398], ["O", 0.4828, 0.4317, 0.8649], ["O", 0.6264, 0.2589, 0.4917], ["O", 0.2241, 0.0661, 0.6051], ["O", 0.6234, 0.3482, 0.7092], ["O", 0.4762, 0.074, 0.1207], ["O", 0.3925, 0.7847, 0.5986], ["Ta", 0.3982, 0.0251, 0.2521], ["O", 0.0065, 0.3263, 0.9374], ["O", 0.4004, 0.4186, 0.6146], ["O", 0.497, 0.7853, 0.8198], ["Al", 0.7, 0.8691, 0.9872], ["Ta", 0.2923, 0.087, 0.7495], ["Al", 0.519, 0.2096, 0.0774], ["O", 0.1594, 0.8332, 0.0119], ["O", 0.2579, 0.1251, 0.2028], ["O", 0.2189, 0.7009, 0.8175], ["Ta", 0.1564, 0.8228, 0.1824], ["O", 0.2198, 0.5768, 0.5864], ["O", 0.7785, 0.7869, 0.2679], ["O", 0.2144, 0.6846, 0.228], ["Ta", 0.5812, 0.3018, 0.341]]}, "structure_after_r2scan": {"lattice_angstrom": [[11.526, -0.375, 0.264], [-0.375, 11.525, -0.041], [0.264, -0.041, 11.505]], "sites_fractional": [["Ta", 0.7076, 0.4776, 0.0899], ["O", 0.5574, 0.7005, 0.3163], ["O", 0.7652, 0.2305, 0.3104], ["Ta", 0.86, 0.0298, 0.1212], ["Al", 0.8708, 0.9191, 0.8406], ["Ta", 0.9053, 0.2897, 0.2149], ["O", 0.8842, 0.4089, 0.7207], ["Al", 0.1865, 0.5283, 0.2349], ["Al", 0.3775, 0.1689, 0.4647], ["O", 0.9423, 0.0438, 0.9217], ["Al", 0.4371, 0.2909, 0.8923], ["O", 0.3669, 0.5894, 0.4347], ["O", 0.8449, 0.9935, 0.7067], ["Al", 0.0944, 0.7388, 0.902], ["Al", 0.3734, 0.6984, 0.8614], ["Al", 0.8525, 0.7479, 0.152], ["O", 0.628, 0.8641, 0.657], ["O", 0.061, 0.2387, 0.1652], ["Al", 0.4728, 0.8662, 0.6873], ["O", 0.0251, 0.9794, 0.5595], ["O", 0.5797, 0.5523, 0.543], ["O", 0.4151, 0.9858, 0.7536], ["O", 0.8475, 0.4166, 0.1523], ["Ta", 0.3975, 0.4923, 0.0435], ["O", 0.6236, 0.3063, 0.1555], ["O", 0.2497, 0.4514, 0.9612], ["Al", 0.639, 0.7536, 0.7655], ["O", 0.0857, 0.4756, 0.1356], ["O", 0.4639, 0.4004, 0.3727], ["O", 0.5522, 0.1988, 0.9191], ["O", 0.5954, 0.8108, 0.0907], ["O", 0.8533, 0.1826, 0.0732], ["O", 0.3345, 0.233, 0.8035], ["O", 0.7146, 0.9975, 0.1857], ["Ta", 0.089, 0.4592, 0.973], ["Ta", 0.5327, 0.5553, 0.395], ["O", 0.7777, 0.6266, 0.0968], ["O", 0.0057, 0.8499, 0.8572], ["O", 0.6598, 0.4744, 0.3085], ["O", 0.5525, 0.5186, 0.0956], ["Al", 0.8212, 0.1233, 0.4049], ["O", 0.7361, 0.0209, 0.4795], ["O", 0.1766, 0.4646, 0.3703], ["O", 0.312, 0.897, 0.1861], ["Ta", 0.1139, 0.1071, 0.2319], ["Ta", 0.6237, 0.8391, 0.2466], ["O", 0.047, 0.0022, 0.1039], ["O", 0.1893, 0.0321, 0.8568], ["O", 0.5156, 0.9372, 0.3178], ["O", 0.9965, 0.7594, 0.1794], ["Al", 0.2965, 0.7016, 0.5201], ["O", 0.9998, 0.2004, 0.7399], ["O", 0.3845, 0.6468, 0.9983], ["Al", 0.0419, 0.2677, 0.4582], ["O", 0.6457, 0.1091, 0.6975], ["O", 0.317, 0.0349, 0.406], ["Ta", 0.1624, 0.9641, 0.4721], ["O", 0.2006, 0.8126, 0.487], ["O", 0.7843, 0.2268, 0.8493], ["O", 0.1026, 0.3564, 0.569], ["O", 0.4784, 0.1806, 0.336], ["O", 0.3807, 0.5857, 0.7563], ["O", 0.3252, 0.4938, 0.1861], ["Al", 0.2263, 0.5657, 0.7395], ["O", 0.7507, 0.8049, 0.8532], ["O", 0.1161, 0.9365, 0.307], ["O", 0.7268, 0.4375, 0.936], ["O", 0.4124, 0.3103, 0.0436], ["O", 0.8375, 0.8674, 0.0478], ["Al", 0.0802, 0.9651, 0.9493], ["Al", 0.0226, 0.3618, 0.7071], ["Al", 0.7145, 0.9916, 0.6237], ["Ta", 0.266, 0.4337, 0.4948], ["O", 0.4431, 0.1659, 0.5982], ["O", 0.9169, 0.1788, 0.5173], ["Al", 0.7584, 0.3707, 0.7981], ["Ta", 0.5124, 0.49, 0.7057], ["O", 0.0317, 0.6059, 0.9452], ["Al", 0.5838, 0.2247, 0.6212], ["O", 0.2822, 0.2782, 0.4627], ["Al", 0.9554, 0.0908, 0.6358], ["O", 0.9703, 0.3375, 0.3521], ["O", 0.9151, 0.0838, 0.2746], ["O", 0.7068, 0.0054, 0.9265], ["Al", 0.6655, 0.1247, 0.8516], ["O", 0.1225, 0.4563, 0.7831], ["O", 0.6247, 0.6066, 0.7501], ["Al", 0.9262, 0.1967, 0.889], ["O", 0.11, 0.1448, 0.3938], ["O", 0.4756, 0.4361, 0.8667], ["O", 0.6374, 0.2762, 0.4864], ["O", 0.2252, 0.0628, 0.603], ["O", 0.6204, 0.3504, 0.714], ["O", 0.4927, 0.0806, 0.1206], ["O", 0.3972, 0.783, 0.5941], ["Ta", 0.4011, 0.0225, 0.2454], ["O", 0.9998, 0.3218, 0.9423], ["O", 0.3918, 0.4245, 0.6112], ["O", 0.4958, 0.7892, 0.8205], ["Al", 0.6937, 0.8676, 0.9863], ["Ta", 0.2997, 0.0865, 0.742], ["Al", 0.5261, 0.2205, 0.0746], ["O", 0.1556, 0.8346, 0.0103], ["O", 0.269, 0.1222, 0.1971], ["O", 0.2216, 0.7023, 0.821], ["Ta", 0.1508, 0.8178, 0.1816], ["O", 0.2129, 0.5823, 0.5914], ["O", 0.7755, 0.802, 0.2731], ["O", 0.1978, 0.6821, 0.2359], ["Ta", 0.6009, 0.3086, 0.3336]]}, "run_times": ["r²SCAN and HSE06 on the channel in our DFT code, 2 runs (3 to 12 atoms): 24 to 45 s each on 16 vCPUs (AMD EPYC, Intel Xeon).", "melt, quench and vibrations of the glass with PET-MAD, 6 runs (110 atoms): 2,132 to 2,252 s each on 4 vCPUs (AMD EPYC).", "r²SCAN relaxation of the glass in our DFT code, 6 runs (110 atoms): 205 to 323 s each on 16 vCPUs (AMD EPYC, Intel Xeon).", "levels of the glass in our DFT code, once with HSE06 and twice with dielectric-dependent PBE0, 6 runs (110 atoms): 183 to 778 s each on 16 vCPUs (AMD EPYC, Intel Xeon).", "melt and quench of the film with PET-MAD, 16 runs (140 atoms): 968 to 2,696 s each on 4 vCPUs (AMD EPYC, Intel Xeon).", "relaxation of the sheet on the film with PET-MAD and D3, 16 runs (176 atoms): 265 to 704 s each on 4 vCPUs (AMD EPYC, Intel Xeon).", "r²SCAN+rVV10 relaxation of the stack in our DFT code, 16 runs (176 atoms): 73 to 151 s each on 16 vCPUs (AMD EPYC, Intel Xeon)."]}